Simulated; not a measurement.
{"step": "Zr(CH3)2Cp2* → Zr(CH3)Cp2* + CH3*", "abbreviations": {"Cp": "cyclopentadienyl, C5H5"}, "face": "D0₂₃-ZrAl₃(110)", "about": "Part of a network of reactions for the thermal atomic layer deposition of ZrAl3 on itself. The slab was cut from the crystal at rev-vdW-DF2's lattice (a = 4.007, c = 17.296 Å), and is 8.6 Å thick, with its lowest 57% of atoms held and Al outermost. In rev-vdW-DF2 it had the lowest surface energy of 26 endings of 5 low-index faces that aren't polar, each in its smallest cell, at chemical potentials midway between those of the film's equilibria with its two neighbouring solids. In rev-vdW-DF2's tests of this slab with Cl, CO and an adatom, a finer k-mesh than the energies' moved an energy of adsorption by up to 0.03 eV (1.9%), a wider cell (where the site was the same) by 0.01 eV (0.7%), and more held layers by 0.05 eV (3.6%), where the percentages are of those energies' mean size. The film is taken to be this form of the crystal, though it may grow in another, or be amorphous.", "method": "Plane-wave PAW DFT in our DFT code. rev-vdW-DF2 made the structures and vibrations, from starts that learned potentials proposed, and r²SCAN+rVV10, optB88-vdW and RPBE are single points on those structures. optB88-vdW is close kin to rev-vdW-DF2, so their agreement shows little, and RPBE has no dispersion, so it binds large fragments too weakly. A star marks what is adsorbed. Each fragment is alone in its cell on a clean face, where a film that grows is crowded and rough. Energies are electronic, with no zero-point energy unless they say so. The slab is Al110Zr30, with its lowest 80 atoms held, in a cell of 2.45 nm² by 30 Å, with a dipole correction. Its k-mesh is 2×2 shifted for structures and 2×2 shifted for energies, which are extrapolated from a Gaussian smearing of 0.2 eV. Each energy had a search for lower electronic states. rev-vdW-DF2's also tested for a magnet, and the other methods have spin only where it found one. Wavenumbers are with the slab held still, so by the reduced mass the stretch of a bond to one of its atoms is too low, by up to about half where that atom is much the lighter. Reactants and products are each at their lowest found, and apart, from runs that aren't among those timed here. For a metal complex that any cycle doses, a whole silane, H2, O2, O3 and N2O, that is only among the forms in which it lands from the gas. Free molecules and solids were relaxed in rev-vdW-DF2 too, in cells and meshes of their own, and each method has one cutoff for them and the slab. Atoms count as bonded within 1.22 times the sum of their covalent radii plus 0.1 Å, and hollows of different stacking aren't told apart.", "search": "The learned potential PET-MAD began 18 scans and 40 guesses with the bonds half made, and refined the lowest, which it also tried at 24 other places. Another learned potential climbed from 32 copies of the lowest tops. A second search began from a low pose of Zr(CH3)2Cp2* that DFT had relaxed, and DFT also tried pulling that apart. DFT tried 2 of the lowest paths, and a lower one may exist. Moves between sites and conformers are taken to be faster than the step. One calculator jumped between all these structures, which is the likely cause of any warning on its trajectory's energy.", "known_errors": ["Against 15 barriers of small molecules on Ru, Rh, Ir and NiAl, derived from measurements (three are those of functionals that match molecular beams, one of them RPBE), the mean absolute error was 0.41 eV (46% of the mean size) in rev-vdW-DF2, 0.50 (55%) in r²SCAN+rVV10, 0.35 (39%) in optB88-vdW and 0.16 (18%) in RPBE. On average rev-vdW-DF2 put the 7 from the gas 0.56 eV (77%) too low, the 5 splittings on the surface 0.29 eV (31%) too low and the 3 recombinations 0.28 eV (22%) too high. In rev-vdW-DF2, 29 differences between them of over 0.2 eV (0.87 on average) were 58% off, and 86% had the right sign. So rev-vdW-DF2 missed our pass mark (0.2 eV and 25%, with differences under 50% off and 85% right in sign). RPBE met it. Trends between faces are barely tested. No measured case had a halogen, a precursor or a large ligand, or was on Mo or a silicide.", "In all 26 whole reactions that were checked against tabulated enthalpies (of metal halides, carbonyls and RuO₄), all four methods put the way from the gaseous precursor to the film too far uphill, by a mean 1.6 to 1.9 eV a molecule (47% to 57% of the mean size). Their spread doesn't show this error, and how it's shared among the steps is unknown.", "A random 162 steps were searched again on PET-MAD alone, about three times as hard and from another seed. In rev-vdW-DF2 its top was over 0.1 eV lower (about 14% of a typical barrier) in 24, and that much higher in 11. Only 10 of the lower ones were converged saddles that lead to the products, and those were at most 0.5 eV lower.", "As a test of the program alone, VASP made r²SCAN+rVV10 single points on the same structures for 1099 steps of smaller fragments without spin. Its barriers differed from our DFT code's by a mean 0.004 eV (0.6% of their mean size), and by at most 0.03."], "outcome": "The top is a saddle that was converged on DFT's forces, with a negative curvature along its mode. DFT relaxations from its two sides gave the structures before and after it. Those could stop at 0.05 eV/Å, so either may be a shelf and no true minimum.", "top_above_the_reactants_eV": {"rev-vdW-DF2": 0.63, "r²SCAN+rVV10": 0.6, "optB88-vdW": 0.6, "RPBE": 0.52, "range": "0.11 eV, 19% of their mean size (0.03 eV without RPBE)"}, "top_above_the_free_molecule_eV": {"rev-vdW-DF2": -0.12, "r²SCAN+rVV10": -0.25, "optB88-vdW": -0.23, "RPBE": 0.72, "range": "0.97 eV, 294% of their mean size (0.13 eV without RPBE)", "signs": "differ, but only by RPBE's"}, "reaction_energy_eV": {"rev-vdW-DF2": -0.8, "r²SCAN+rVV10": -0.68, "optB88-vdW": -0.77, "RPBE": -0.49, "range": "0.31 eV, 45% of their mean size (0.12 eV without RPBE)", "signs": "agree"}, "rates": {"about": "By transition-state theory, at kT/h over the highest in free energy of the top and the two sides, with no tunnelling, diffusion or count of equivalent paths. Where two fragments meet, a constant is per site, and is to be multiplied by both coverages. The adsorbate's atoms vibrate harmonically on a rigid slab, with imaginary modes and those under 50 cm⁻¹ raised to that, which understates the entropy of what is loosely bound.", "°C": [200, 300, 400], "forward": {"rev-vdW-DF2_zero_point_change_to_the_top_eV": -0.06, "rev-vdW-DF2_prefactor_over_the_top_at_300_°C_per_s": "1.7e+13", "log10_rate_constant_per_s": {"rev-vdW-DF2": [7.0, 8.2, 9.0], "r²SCAN+rVV10": [7.4, 8.5, 9.2], "optB88-vdW": [7.4, 8.5, 9.2], "RPBE": [8.3, 9.2, 9.8], "range": [1.3, 1.0, 0.8], "range_without_RPBE": [0.4, 0.3, 0.2]}}, "backward": {"rev-vdW-DF2_zero_point_change_to_the_top_eV": -0.04, "rev-vdW-DF2_prefactor_over_the_top_at_300_°C_per_s": "6.1e+12", "log10_rate_constant_per_s": {"rev-vdW-DF2": [-2.1, 0.5, 2.4], "r²SCAN+rVV10": [-0.5, 1.9, 3.5], "optB88-vdW": [-1.5, 1.1, 2.8], "RPBE": [2.5, 4.3, 5.6], "range": [4.6, 3.8, 3.2], "range_without_RPBE": [1.6, 1.4, 1.1]}}, "from_the_gas": {"about": "Of an ideal gas that is trapped at every collision, and then either leaves or takes this step, on 15 sites a nm².", "collisions_per_site_and_s_at_10_Pa": [5100.0, 4600.0, 4300.0], "log10_chance_per_collision": {"rev-vdW-DF2": [-3.9, -4.0, -4.0], "r²SCAN+rVV10": [-2.5, -2.8, -3.0], "optB88-vdW": [-2.7, -3.0, -3.2], "RPBE": [-12.9, -11.4, -10.4], "range": [10.4, 8.6, 7.4], "range_without_RPBE": [1.4, 1.2, 1.0]}}}, "in_rev-vdW-DF2": {"apart": {"Zr(CH3)2Cp2*": "C to 1 Al", "Zr(CH3)Cp2*": "Zr to 2 Al; C to 1 Al", "CH3*": "C to 1 Al"}, "along_the_path": {"before": {"eV_against_the_top_on_the_structures_mesh": -0.18, "parting_Zr1–C6_Å": 2.78, "bonded": "C to 1 Al (×2)"}, "top": {"eV_against_the_top_on_the_structures_mesh": 0.0, "parting_Zr1–C6_Å": 3.63, "bonded": "C to 1 Al (×2)"}, "after": {"eV_against_the_top_on_the_structures_mesh": -0.11, "parting_Zr1–C6_Å": 4.71, "bonded": "C to 1 Al (×2)"}}, "at_the_top": {"bonds_to_the_slab_Å": {"C2–Al(s)": [2.09], "C6–Al(s)": [2.03]}, "own_bonds_Å": {"Zr1–C2": 2.52, "Zr1–C10": 2.45, "Zr1–C12": 2.49, "C10–C12": 1.43, "Zr1–C14": 2.52, "C12–C14": 1.42, "Zr1–C16": 2.49, "C14–C16": 1.42, "Zr1–C18": 2.45, "C10–C18": 1.43, "C16–C18": 1.43, "Zr1–C20": 2.45, "Zr1–C22": 2.49, "C20–C22": 1.43, "Zr1–C24": 2.53, "C22–C24": 1.42, "Zr1–C26": 2.5, "C24–C26": 1.42, "Zr1–C28": 2.46, "C20–C28": 1.42, "C26–C28": 1.43}, "bader_charge_e": -0.8, "bader_charges_e": {"Zr1": 1.71, "C2": -0.75, "C6": -0.64, "C10": -0.18, "C12": -0.16, "C14": -0.14, "C16": -0.15, "C18": -0.16, "C20": -0.15, "C22": -0.17, "C24": -0.13, "C26": -0.16, "C28": -0.17}, "work_function_eV": {"clean": 4.21, "with_it": 3.41}, "moment_of_the_cell_μB": 0.95, "largest_move_of_a_slab_atom_Å": 0.27, "wavenumbers_cm-1": "90i 34 44 48 54 57 62 65 77 98 139 148 156 169 210 260 272 295 310 338 346 438 447 592 595 599 601 604 631 679 736 759 762 779 785 800 808 820 826 828 829 830 863 870 894 896 993 998 1004 1006 1047 1051 1052 1055 1090 1111 1113 1244 1247 1331 1343 1344 1347 1348 1357 1360 1382 1413 1418 1421 1422 2748 2840 2949 2987 3001 3062 3101 3107 3113 3125 3134 3139 3142 3148 3153 3158", "structure_Å": "Zr1 0.00 0.00 4.13; C2 0.11 1.21 1.92; H3 -0.50 1.91 2.52; H4 -0.33 0.22 1.72; H5 1.18 1.20 2.16; C6 0.63 -3.04 2.23; H7 0.22 -2.02 2.45; H8 1.70 -3.02 2.50; H9 0.12 -3.75 2.90; C10 -2.13 0.96 4.86; H11 -2.25 2.03 5.00; C12 -2.44 0.22 3.68; H13 -2.79 0.64 2.73; C14 -2.23 -1.16 3.94; H15 -2.37 -1.97 3.23; C16 -1.79 -1.29 5.28; H17 -1.54 -2.22 5.78; C18 -1.74 0.01 5.86; H19 -1.47 0.25 6.88; C20 1.35 -0.34 6.15; H21 0.86 -0.66 7.06; C22 1.59 1.01 5.75; H23 1.31 1.91 6.31; C24 2.30 0.98 4.52; H25 2.63 1.85 3.96; C26 2.47 -0.37 4.14; H27 2.96 -0.72 3.23; C28 1.89 -1.20 5.15; H29 1.89 -2.29 5.16; Al(s) 0.12 1.74 -0.10; Al(s) 0.31 -3.35 0.25"}}, "notes": ["Zr(CH3)2Cp2* is taken as it lands from the gas, with no full bond from its Zr to the slab. A form with one may be much lower, and may be the one in which it lands on another face.", "Whatever has over nine atoms other than H is in a wider cell than the rest. Each energy is taken against its own cell's clean slab.", "In RPBE the reactant lies above the free molecule at this structure, so that method's rates here mean little."], "run_times": ["a search for a fragment's poses with the learned potential PET-MAD (169 atoms): 1,990 s on 16 vCPUs (AMD EPYC).", "a search for a step's saddles with the learned potential PET-MAD, 2 runs (169 atoms): 2,822 to 5,830 s each on 16 vCPUs (AMD EPYC, Intel Xeon).", "rev-vdW-DF2 search for a saddle and its ends in our DFT code, with the learned potential PET-MAD choosing the steps, 4 runs (169 atoms): 788 to 13,711 s each on 16 vCPUs (AMD EPYC, Intel Xeon).", "rev-vdW-DF2 relaxation of a slab in our DFT code (140 atoms): 65 s on 16 vCPUs (AMD EPYC).", "rev-vdW-DF2 single point on a slab in our DFT code, with a search for lower electronic states, 3 runs (140 to 169 atoms): 97 to 773 s each on 16 vCPUs (AMD EPYC, Intel Xeon).", "r²SCAN+rVV10 single point on a slab in our DFT code, with a search for lower electronic states, 2 runs (140 to 169 atoms): 175 to 808 s each on 16 vCPUs (AMD EPYC).", "optB88-vdW single point on a slab in our DFT code, with a search for lower electronic states, 2 runs (140 to 169 atoms): 56 to 378 s each on 16 vCPUs (AMD EPYC).", "RPBE single point on a slab in our DFT code, with a search for lower electronic states, 2 runs (140 to 169 atoms): 41 to 656 s each on 16 vCPUs (AMD EPYC, Intel Xeon).", "searches for saddles and their ends with a learned potential, and not DFT (169 atoms): 51 s on one shared H100.", "rev-vdW-DF2 force constants of an adsorbate by finite differences in our DFT code, 5 runs (169 atoms): 2,282 to 2,922 s each on 16 vCPUs (AMD EPYC, Intel Xeon)."]}